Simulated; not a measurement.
{"step": "Ti(N(CH3)2)(NH2)(Cp)* + H* → Ti(NH2)(Cp)* + HN(CH3)2*", "abbreviations": {"Cp": "cyclopentadienyl, C5H5"}, "face": "TiN(100)", "about": "Part of a network of reactions for the thermal atomic layer deposition of TiN on itself. The slab was cut from the crystal at rev-vdW-DF2's lattice (a = 4.230 Å), and is 6.4 Å thick, with its lowest 50% of atoms held and N and Ti outermost. In rev-vdW-DF2 it had the lowest surface energy of 6 endings with the film's own formula, of 6 low-index faces that aren't polar, each in its smallest cell. In rev-vdW-DF2's tests of this slab with Cl, CO and an adatom, a finer k-mesh than the energies' moved an energy of adsorption by up to 0.03 eV (1.4%), a wider cell (where the site was the same) by 0.010 eV (0.5%), and more held layers by 0.12 eV (6.2%), where the percentages are of those energies' mean size. Its low work function can bring the program's warning of density in the vacuum, but 7.5 Å more vacuum moved the energies of NH₃, NH₂ and Br by under 0.001 eV (0.1% of their binding). Vibrations are taken on a rigid slab, so by the reduced mass the stretch of a bond to one of its N, other than H's, can be a quarter or more too low.", "method": "Plane-wave PAW DFT in our DFT code. rev-vdW-DF2 made the structures and vibrations, from starts that learned potentials proposed, and r²SCAN+rVV10, optB88-vdW and RPBE are single points on those structures. optB88-vdW is close kin to rev-vdW-DF2, so their agreement shows little, and RPBE has no dispersion, so it binds large fragments too weakly. A star marks what is adsorbed. Each fragment is alone in its cell on a clean face, where a film that grows is crowded and rough. Energies are electronic, with no zero-point energy unless they say so. The slab is Ti60N60, with its lowest 60 atoms held, in a cell of 1.34 nm² by 25 Å, with a dipole correction. Its k-mesh is 2×2 shifted for structures and 2×2 shifted for energies, which are extrapolated from a Gaussian smearing of 0.2 eV. Each energy had a search for lower electronic states. rev-vdW-DF2's also tested for a magnet, and the other methods have spin only where it found one. Wavenumbers are with the slab held still, so by the reduced mass the stretch of a bond to one of its atoms is too low, by up to about half where that atom is much the lighter. Reactants and products are each at their lowest found, and apart, from runs that aren't among those timed here. Atoms count as bonded within 1.22 times the sum of their covalent radii plus 0.1 Å, and hollows of different stacking aren't told apart.", "search": "The learned potential PET-MAD began 18 scans and 40 guesses with the bonds half made, and refined the lowest. Another learned potential climbed from 32 copies of the lowest tops. DFT tried 1 of the lowest paths, and a lower one may exist. Moves between sites and conformers are taken to be faster than the step. One calculator jumped between all these structures, which is the likely cause of any warning on its trajectory's energy.", "known_errors": ["Against 15 barriers of small molecules on Ru, Rh, Ir and NiAl, derived from measurements (three are those of functionals that match molecular beams, one of them RPBE), the mean absolute error was 0.41 eV (46% of the mean size) in rev-vdW-DF2, 0.50 (55%) in r²SCAN+rVV10, 0.35 (39%) in optB88-vdW and 0.16 (18%) in RPBE. On average rev-vdW-DF2 put the 7 from the gas 0.56 eV (77%) too low, the 5 splittings on the surface 0.29 eV (31%) too low and the 3 recombinations 0.28 eV (22%) too high. In rev-vdW-DF2, 29 differences between them of over 0.2 eV (0.87 on average) were 58% off, and 86% had the right sign. So rev-vdW-DF2 missed our pass mark (0.2 eV and 25%, with differences under 50% off and 85% right in sign). RPBE met it. Trends between faces are barely tested. No measured case had a halogen, a precursor or a large ligand, or was on Mo or a silicide.", "In all 26 whole reactions that were checked against tabulated enthalpies (of metal halides, carbonyls and RuO₄), all four methods put the way from the gaseous precursor to the film too far uphill, by a mean 1.6 to 1.9 eV a molecule (47% to 57% of the mean size). Their spread doesn't show this error, and how it's shared among the steps is unknown.", "A random 162 steps were searched again on PET-MAD alone, about three times as hard and from another seed. In rev-vdW-DF2 its top was over 0.1 eV lower (about 14% of a typical barrier) in 24, and that much higher in 11. Only 10 of the lower ones were converged saddles that lead to the products, and those were at most 0.5 eV lower.", "As a test of the program alone, VASP made r²SCAN+rVV10 single points on the same structures for 1099 steps of smaller fragments without spin. Its barriers differed from our DFT code's by a mean 0.004 eV (0.6% of their mean size), and by at most 0.03."], "outcome": "The top is a saddle that was converged on DFT's forces, with a negative curvature along its mode. DFT relaxations from its two sides gave the structures before and after it. Those could stop at 0.05 eV/Å, so either may be a shelf and no true minimum. It's the highest point of a path of several stages, not all of which DFT followed.", "top_above_the_reactants_eV": {"rev-vdW-DF2": 1.4, "r²SCAN+rVV10": 1.53, "optB88-vdW": 1.53, "RPBE": 1.34, "range": "0.19 eV, 13% of their mean size (0.13 eV without RPBE)"}, "reaction_energy_eV": {"rev-vdW-DF2": 0.37, "r²SCAN+rVV10": 0.5, "optB88-vdW": 0.46, "RPBE": 0.04, "range": "0.46 eV, 134% of their mean size (0.13 eV without RPBE)", "signs": "agree"}, "rates": {"about": "By transition-state theory, at kT/h over the highest in free energy of the top and the two sides, with no tunnelling, diffusion or count of equivalent paths. Where two fragments meet, a constant is per site, and is to be multiplied by both coverages. The adsorbate's atoms vibrate harmonically on a rigid slab, with imaginary modes and those under 50 cm⁻¹ raised to that, which understates the entropy of what is loosely bound.", "°C": [200, 300, 400], "forward": {"rev-vdW-DF2_zero_point_change_to_the_top_eV": 0.02, "rev-vdW-DF2_prefactor_over_the_top_at_300_°C_per_s": "6.8e+12", "log10_rate_constant_per_s": {"rev-vdW-DF2": [-2.3, 0.4, 2.2], "r²SCAN+rVV10": [-3.7, -0.8, 1.2], "optB88-vdW": [-3.7, -0.8, 1.2], "RPBE": [-1.6, 0.9, 2.7], "range": [2.1, 1.7, 1.5], "range_without_RPBE": [1.4, 1.2, 1.0]}}, "backward": {"rev-vdW-DF2_zero_point_change_to_the_top_eV": -0.14, "rev-vdW-DF2_prefactor_over_the_top_at_300_°C_per_s": "4.0e+11", "log10_rate_constant_per_s": {"rev-vdW-DF2": [2.1, 3.8, 5.0], "r²SCAN+rVV10": [2.1, 3.7, 4.9], "optB88-vdW": [1.7, 3.4, 4.6], "RPBE": [-0.6, 1.5, 3.0], "range": [2.7, 2.3, 2.0], "range_without_RPBE": [0.4, 0.4, 0.4]}}}, "in_rev-vdW-DF2": {"apart": {"Ti(N(CH3)2)(NH2)(Cp)*": "Ti to 1 N and 4 Ti; N to 1 Ti (×2)", "H*": "H to 1 Ti", "Ti(NH2)(Cp)*": "Ti to 1 N and 4 Ti; N to 1 Ti", "HN(CH3)2*": "N to 1 Ti"}, "along_the_path": {"before": {"eV_against_the_top_on_the_structures_mesh": -0.78, "parting_Ti1–N6_Å": 2.13, "forming_N6–H24_Å": 2.64, "bonded": "Ti to 1 N and 4 Ti; N to 1 Ti (×2); H to 1 N"}, "top": {"eV_against_the_top_on_the_structures_mesh": 0.0, "parting_Ti1–N6_Å": 2.19, "forming_N6–H24_Å": 1.39, "bonded": "Ti to 1 N and 4 Ti; N to 1 Ti; H to 1 N and 1 Ti"}, "after": {"eV_against_the_top_on_the_structures_mesh": -0.62, "parting_Ti1–N6_Å": 2.38, "forming_N6–H24_Å": 1.04, "bonded": "Ti to 1 N and 4 Ti; N to 1 Ti"}}, "at_the_top": {"bonds_to_the_slab_Å": {"Ti1–N(s)": [2.01], "Ti1–Ti(s)": [2.94, 3.04, 3.19, 3.21], "N21–Ti(s)": [2.19], "H24–N(s)": [1.29], "H24–Ti(s)": [2.11]}, "own_bonds_Å": {"Ti1–N6": 2.19, "C2–N6": 1.47, "N6–C7": 1.47, "Ti1–C11": 2.37, "Ti1–C13": 2.4, "C11–C13": 1.42, "Ti1–C15": 2.41, "C13–C15": 1.42, "Ti1–C17": 2.38, "C15–C17": 1.42, "Ti1–C19": 2.35, "C11–C19": 1.43, "C17–C19": 1.42, "Ti1–N21": 2.07}, "bader_charge_e": 0.23, "bader_charges_e": {"Ti1": 1.6, "C2": 0.31, "N6": -1.11, "C7": 0.31, "C11": -0.19, "C13": -0.12, "C15": -0.13, "C17": -0.15, "C19": -0.22, "N21": -1.23}, "work_function_eV": {"clean": 3.18, "with_it": 2.91}, "d_band_centre_of_the_bonded_atoms_when_clean_eV": 0.79, "moment_of_the_cell_μB": 0.83, "largest_move_of_a_slab_atom_Å": 0.17, "wavenumbers_cm-1": "1290i 51 80 81 93 117 143 153 175 195 216 235 243 292 314 331 346 356 378 437 487 502 567 594 597 613 673 753 769 789 815 825 873 874 888 977 994 1019 1036 1050 1051 1072 1096 1110 1182 1194 1230 1342 1353 1379 1409 1410 1414 1422 1431 1442 1447 1494 1510 2869 2879 2914 2922 2976 2981 3065 3114 3121 3141 3146 3362 3436", "structure_Å": "Ti1 0.00 0.00 2.10; C2 2.46 -1.74 2.89; H3 1.84 -2.48 2.36; H4 2.29 -1.86 3.98; H5 3.52 -1.99 2.68; N6 2.13 -0.37 2.46; C7 2.96 0.54 3.27; H8 4.00 0.17 3.34; H9 3.01 1.54 2.81; H10 2.57 0.64 4.30; C11 -2.17 -0.06 3.03; H12 -3.03 0.45 2.60; C13 -1.32 0.44 4.05; H14 -1.36 1.44 4.47; C15 -0.40 -0.57 4.41; H16 0.40 -0.47 5.14; C17 -0.67 -1.72 3.61; H18 -0.15 -2.67 3.65; C19 -1.76 -1.41 2.76; H20 -2.30 -2.13 2.14; N21 0.55 1.99 2.15; H22 -0.21 2.67 2.27; H23 1.31 2.30 2.77; H24 2.55 0.12 1.23; Ti(s) 0.87 1.87 -0.01; Ti(s) 1.66 -1.22 -0.13; Ti(s) -2.06 1.07 -0.12; Ti(s) -1.31 -1.89 -0.10; N(s) -0.17 -0.05 0.09; N(s) 2.75 0.68 0.09"}}, "notes": ["Whatever has over nine atoms other than H is in a wider cell than the rest. Each energy is taken against its own cell's clean slab."], "run_times": ["a search for a fragment's poses with the learned potential PET-MAD (143 atoms): 1,071 s on 16 vCPUs (AMD EPYC).", "a search for a step's saddles with the learned potential PET-MAD (144 atoms): 3,495 s on 16 vCPUs (Intel Xeon).", "rev-vdW-DF2 search for a saddle and its ends in our DFT code, with the learned potential PET-MAD choosing the steps (144 atoms): 3,643 s on 16 vCPUs (Intel Xeon).", "rev-vdW-DF2 relaxation of a slab in our DFT code (120 atoms): 53 s on 16 vCPUs (AMD EPYC).", "rev-vdW-DF2 single point on a slab in our DFT code, with a search for lower electronic states, 3 runs (120 to 144 atoms): 85 to 949 s each on 16 vCPUs (AMD EPYC, Intel Xeon).", "r²SCAN+rVV10 single point on a slab in our DFT code, with a search for lower electronic states, 2 runs (120 to 144 atoms): 297 to 1,388 s each on 16 vCPUs (Intel Xeon).", "optB88-vdW single point on a slab in our DFT code, with a search for lower electronic states, 2 runs (120 to 144 atoms): 63 to 561 s each on 16 vCPUs (AMD EPYC, Intel Xeon).", "RPBE single point on a slab in our DFT code, with a search for lower electronic states, 2 runs (120 to 144 atoms): 45 to 508 s each on 16 vCPUs (Intel Xeon).", "searches for saddles and their ends with a learned potential, and not DFT (144 atoms): 28 s on one shared H100.", "rev-vdW-DF2 force constants of an adsorbate by finite differences in our DFT code, 4 runs (144 atoms): 1,478 to 5,028 s each on 16 vCPUs (AMD EPYC, Intel Xeon)."]}